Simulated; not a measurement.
{"material": "amorphous Si₅₂Mg₄₈ oxynitride with 41% N", "family": "silicate glasses and oxynitrides", "design": {"base": "Si", "second": "Mg", "second_percent": 48, "third": null, "third_percent": 0, "fourth": null, "fourth_percent": 0, "nitrogen": 41}, "nominal_atomic_percent": {"Mg": 21.23, "N": 22.87, "O": 32.91, "Si": 22.99}, "method": "The learned potential PET-MAD-S 1.6 cooled 6 melts of about 101 atoms (starting temperature 3500 to 3900 K) at 77 to 86 K/ps, with its pressure corrected to DFT's, to 45% of their starting temperature, and then to 300 K in a few ps. r²SCAN+rVV10 then relaxed each glass's atoms and volume at 0 K. Springs kept the hot anions from pairing. So fast a quench leaves more disorder than a real glass has, and the composition may really crystallise or unmix. VASP then calculated the cells in r²SCAN+rVV10 at one k-point, without spin. A cell counts as relaxed if no force is over 0.15 eV/Å. A learned potential proposes how the ions follow a strain or a field, and directions in which it slides are pinned. That can leave one cell's modulus a fifth too high. The moduli are Voigt's averages, an upper bound. Neighbours are counted within 1.32 times the cation's usual distance to its three nearest anions, and their means are over the cations. The mean bond length averages each kind of bond's median. The formation energy is from the elements' crystals and molecules, whose runs had their own cutoff and k-meshes, with no correction. The electrons' responses are plain r²SCAN's. The spectrum is of independent electrons on a finer mesh, with the empty bands raised by HSE06's shift. Tauc's line is fitted where α is 30,000 to 200,000 per cm, and no gap is given where it ends well below the cells' lowest transitions. The index is at 633 nm, from ε∞ in a finite field, with that spectrum's dispersion.", "check_against_measurements": {"summary": "Against measurements on dense films and bulk glasses of oxides and oxynitrides, this method's mean error, and its root-mean-square error in a change, were: density 1% low and 5% (45 cases); Young's modulus 18% low and 21% (29 cases); index 1% high and 3% (34 cases); dielectric constant κ 3% low and 37% (76 cases); Tauc gap 13% low and 23% (31 cases, and 1 with no value). Over amorphous materials of all sorts, they were 1% high and 2% for 50 bond lengths, and 1% high and 13% for 53 coordination numbers. No formation energy or thermal conductivity was compared.", "properties": {"density": {"bar": "met", "least_change_taken_as_resolved": "12%"}, "Young's modulus": {"bar": "missed, with an error in a change of 21% (23% among films), against a bar of 11% and 64% for predicting no change", "least_change_taken_as_resolved": "26%"}, "refractive index": {"bar": "missed, with an error in a change of 4.1% among films, against a bar of 3.5% and 19% for predicting no change", "least_change_taken_as_resolved": "7%"}, "dielectric constant κ": {"bar": "missed, with an error in a change of 37% (45% among films), against a bar of 15% and 90% for predicting no change", "least_change_taken_as_resolved": "45%"}, "Tauc gap": {"bar": "missed, with an error in a change of 23%, against a bar of 9% and 39% for predicting no change", "least_change_taken_as_resolved": "26%"}, "mean bond length": {"bar": "missed, with an error in a change of 2.7% among films, against a bar of 2% and 22% for predicting no change", "least_change_taken_as_resolved": "4%"}, "mean coordination number": {"bar": "missed, with an error in a change of 13% (15% among films), against a bar of 10% and 69% for predicting no change", "least_change_taken_as_resolved": "17%"}}}, "density_g_per_cm3": {"mean": 2.897, "standard_error": 0.024, "cells": 6}, "youngs_modulus_gpa": {"mean": 143.36, "standard_error": 2.613, "cells": 6}, "refractive_index": {"mean": 1.779, "standard_error": 0.007, "cells": 4}, "static_dielectric_constant": {"mean": 8.947, "standard_error": 0.429, "cells": 4}, "tauc_gap_ev": {"mean": 4.914, "standard_error": 0.081, "cells": 4}, "mean_coordination": {"mean": 4.367, "standard_error": 0.044, "cells": 6}, "mean_bond_length_angstrom": {"mean": 1.896, "standard_error": 0.007, "cells": 6}, "formation_energy_ev_per_atom": {"mean": -2.192, "standard_error": 0.006, "cells": 6}, "reuss_lower_bound_on_youngs_modulus_gpa": 131.429, "neighbours": {"Mg": {"N": {"number": 1.891, "median_distance_angstrom": 2.148}, "O": {"number": 2.859, "median_distance_angstrom": 2.047}}, "N": {"Mg": {"number": 1.754, "median_distance_angstrom": 2.148}, "Si": {"number": 2.087, "median_distance_angstrom": 1.719}}, "O": {"Mg": {"number": 1.839, "median_distance_angstrom": 2.047}, "Si": {"number": 1.357, "median_distance_angstrom": 1.653}}, "Si": {"N": {"number": 2.072, "median_distance_angstrom": 1.719}, "O": {"number": 1.942, "median_distance_angstrom": 1.653}}}, "spectrum": {"note": "Near and below the gap it includes the defect states that so fast a quench leaves.", "photon_energy_ev": [3.9, 4.4, 4.9, 5.4, 5.9, 6.4, 6.9, 7.4, 7.9], "epsilon_2": [0.003, 0.017, 0.051, 0.126, 0.281, 0.556, 0.885, 1.257, 1.768]}, "notes_on_the_results": {"remarks": ["HSE06's highest filled and lowest empty levels at Γ, which may be a defect's, lie 4.40, 4.02, 4.31, 3.94 eV apart in the cells. It puts the six levels on each side of the gap 0.92 eV further apart, on average, than r²SCAN does.", "Tauc's line is fitted to the cells' mean r²SCAN spectrum of independent electrons, raised by that much, where α is 30,000 to 200,000 cm⁻¹. α first reaches 10,000 cm⁻¹ at 5.05 eV and 100,000 cm⁻¹ at 6.55 eV.", "The cells' own indices are 1.760, 1.784, 1.791, 1.780, and those cells' mean density is 2.906 g/cm³."]}, "run_times": ["melt and quench on the learned potential PET-MAD-S 1.6 (with VASP's single points, to correct its pressure), 6 runs (97 to 104 atoms): 2,839 to 9,139 s each on 4 vCPUs (AMD EPYC, Intel Xeon).", "r²SCAN+rVV10 relaxation in VASP, 6 runs (97 to 104 atoms): 233 to 349 s each on 16 vCPUs (AMD EPYC).", "r²SCAN response to a field in VASP, 4 runs (97 to 104 atoms): 422 to 968 s each on 16 vCPUs (AMD EPYC, Intel Xeon).", "r²SCAN+rVV10 force constants in VASP, 4 runs (97 to 104 atoms): 415 to 769 s each on 16 vCPUs (AMD EPYC, Intel Xeon).", "r²SCAN+rVV10 elastic constants in VASP, 6 runs (97 to 104 atoms): 726 to 830 s each on 16 vCPUs (AMD EPYC).", "HSE06 levels in VASP, 4 runs (97 to 104 atoms): 73 to 125 s each on 16 vCPUs (AMD EPYC, Intel Xeon).", "r²SCAN optical spectrum in VASP, 4 runs (97 to 104 atoms): 267 to 725 s each on 16 vCPUs (AMD EPYC)."]}